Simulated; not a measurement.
{"formula": "LaZrNi8B2", "space_group": "P6/mmm", "property": "Bader charges", "method": {"name": "r²SCAN, with Bader's analysis of the density", "program": "our DFT code", "known_error": "In our tests on over 100 crystals, our DFT code's and VASP's mean charges of an element differed by 0.01 e in the median, and by about 0.3 e at most, in perchlorates, where our DFT code's match a calculation with all the electrons."}, "notes": ["A Bader charge is not an oxidation state: in a salt it's usually smaller, and in an alloy it also counts how the atoms share the space.", "Our own script averages the atoms' charges, and gives any maximum of the density on a bond between two like atoms of a non-metal or metalloid to those atoms.", "Electrons between the atoms, as in an electride, count as an atom's unless the density has a maximum there."], "values": {"mean_charges_e": {"La": 1.39, "Zr": 1.72, "Ni": -0.31, "B": -0.3}, "mean_basin_volumes_Å3": {"La": 18.9, "Zr": 13.4, "Ni": 12.3, "B": 7.5}}, "structure": {"cell": {"a": 4.925, "c": 6.956}, "sites": [["La", "1a", 0, 0, 0], ["Zr", "1b", 0, 0, 0.5], ["Ni", "2c", "1/3", "2/3", 0], ["Ni", "6i", 0.5, 0, 0.2977], ["B", "2d", "1/3", "2/3", 0.5]], "relaxed_in": "r²SCAN", "starting_structure": "a calculated one, made by putting other elements into a structure from the Materials Project or the Crystallography Open Database and relaxing it with the learned potential PET-OMat"}, "ground_state": {"method": "r²SCAN", "program": "our DFT code", "energy_above_hull_meV_per_atom": 11, "magnetic_order": "none"}, "run_times": {"this_property": ["Our DFT code, r²SCAN single point with Bader charges (12 atoms, 700 k-points): 37 s on 4 vCPUs (AMD EPYC)."]}}